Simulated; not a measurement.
{"formula": "ZrAu5", "space_group": "C2/m", "property": "Mössbauer parameters", "of": {"nucleus": "197Au"}, "method": {"name": "r²SCAN", "program": "dft", "known_error": "Those of linear gold(I) were 11 to 38% too small, and those of square-planar gold(III) up to 1.9 mm/s off, most of all where the measured one is near zero."}, "notes": ["Spin–orbit coupling is left out, which can move the gradients at and beside Au. In our tests it moved some heavy elements' by next to nothing, and Bi's in Bi₂Se₃ by over half.", "Where the asymmetry is near 1, the signs and Vzz's axis say little.", "The line was fitted to shifts from −1.47 to +2.45 mm/s, so one outside that range may be further off."], "caution": "The crystal's structure or ground state is in some doubt; see the notes after the results.", "values": {"sites": {"Au1": {"isomer_shift_mm_per_s": null, "quadrupole_splitting_mm_per_s": 0.59, "Vzz_1e21_V_per_m2": 5.22, "asymmetry": 0.63, "Vzz_axis": "at 88° to its shortest bond (to Au)"}, "Au2": {"isomer_shift_mm_per_s": null, "quadrupole_splitting_mm_per_s": -0.63, "Vzz_1e21_V_per_m2": -5.26, "asymmetry": 0.92, "Vzz_axis": "at 81° to its shortest bond (to Zr)"}, "Au3": {"isomer_shift_mm_per_s": null, "quadrupole_splitting_mm_per_s": -0.72, "Vzz_1e21_V_per_m2": -6.7, "asymmetry": 0.25, "Vzz_axis": "along a"}}}, "structure": {"cell": {"a": 9.258, "b": 3.954, "c": 6.249, "beta": 106.85}, "sites": [["Zr", "2a", 0, 0, 0], ["Au", "2c", 0, 0, 0.5], ["Au", "4i", 0.3294, 0, 0.1644], ["Au", "4i", 0.3428, 0, 0.6717]], "relaxed_in": "r²SCAN", "starting_structure": "a calculated one from the Alexandria database"}, "ground_state": {"method": "r²SCAN", "program": "dft", "energy_above_hull_meV_per_atom": 71, "magnetic_order": "none"}, "notes_on_the_results": {"notes": ["The parameters are for atoms at rest. Velocities are for the γ ray of 77.3 keV. The splitting has the sign of eQVzz, for the ground level's tabulated quadrupole moment Q of +547 mb (Stone, IAEA, INDC(NDS)-0833, 2021). A site's number counts its element's sites in the structure's order.", "At Au1 the isomer shift comes out as +0.64 mm/s.", "At Au2 the isomer shift comes out as +2.64 mm/s.", "At Au3 the isomer shift comes out as +1.66 mm/s.", "By Löwdin's projections in the DFT code, Au1's d orbitals hold 9.74 electrons, and dxy + dx²−y² − (dxz + dyz)/2 − dz² is −0.01, with z along the axis of Vzz; Au2's d orbitals hold 9.65 electrons, and dxy + dx²−y² − (dxz + dyz)/2 − dz² is −0.02, with z along the axis of Vzz; Au3's d orbitals hold 9.69 electrons, and dxy + dx²−y² − (dxz + dyz)/2 − dz² is −0.03, with z along the axis of Vzz. These counts move charge from anions to cations, so they compare only between sites with like neighbours, and to about 0.03 electron. A positive imbalance makes Vzz more positive, but uneven p orbitals, which aren't counted, often outweigh it.", "The isomer shift is against a source in Pt, from the density at the nucleus by a straight line that is fitted to the measured shifts of 12 sites. It misses those by nearly a fifth of their range, so the shift isn't given as a value.", "The remaining notes are on the crystal's structure and ground state.", "Another structure of this formula, one from Alexandria in space group P-62m, lies 17 meV per atom below the crystal."]}, "run_times": {"this_property": ["r²SCAN single point with electric field gradients (6 atoms, 4,032 k-points): 52 s on 16 vCPUs (Intel Xeon).", "r²SCAN single point with electric field gradients on a coarser k-mesh as a check (6 atoms, 1,920 k-points): 60 s on 4 vCPUs (Intel Xeon).", "r²SCAN single point (6 atoms, 972 k-points): 8 s on 16 vCPUs (AMD EPYC).", "Together these used 20 vCPU-minutes."]}}